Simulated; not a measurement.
{"formula": "Y2CdS4", "space_group": "Fd-3m", "property": "phonon spectrum", "method": {"name": "harmonic phonons by finite displacements in r²SCAN+rVV10", "program": "The DFT code for the forces and phonopy 4.13 for the interpolation, with our own scripts for the force constants and sums", "known_error": "In our tests of r²SCAN on insulators without moments, the highest optical frequency at Γ, without any longitudinal shift, was typically 1.3% from the measured one (91 crystals) and the entropy at 298 K 1.2% (62), with nine in ten within about 6 and 4%, but one soft polar mode was 30% too low."}, "notes": ["The force constants are from frozen waves at 3 distinct wavevectors, on a superlattice that is at least 15 Å across.", "The LO–TO splitting is from Born charges and ε∞ found by perturbation theory with r²SCAN.", "The optical frequencies at Γ are without the shift of the longitudinal modes.", "The sums over the modes are given whether or not the crystal survives to each temperature, and leave out anharmonicity and thermal expansion.", "An instability between the calculated wavevectors could be missed, as could a weak one to a uniform strain.", "The Debye temperature is that of a Debye spectrum with the same mean frequency, and can lie far from the usual one, which rests on the sound waves.", "The dispersion's lines are in the reciprocal axes of the conventional cell, and run from Γ up to the wave that doubles the primitive cell. A point with * is interpolated, which is least sure for the lowest branches, and can make a real mode imaginary. At ζ = 0 the longitudinal modes have their shift for that direction.", "The remaining notes are on the crystal's structure and ground state.", "The gap in r²SCAN+rVV10 is typically 20 to 30% too narrow, by our tests."], "caution": "The crystal's structure or ground state is in some doubt; see the notes after the results.", "values": {"has_imaginary_modes": false, "highest_frequency_cm-1": 348, "optical_frequencies_at_gamma_cm-1": [58, 58, 58, 82, 82, 82, 94, 94, 94, 115, 115, 187, 187, 187, 203, 203, 203, 207, 207, 208, 208, 208, 217, 217, 217, 226, 244, 244, 247, 247, 247, 288, 288, 288, 293, 293, 293, 330, 341], "highest_longitudinal_frequency_at_gamma_cm-1": 345, "frequencies_at_zone_boundary_cm-1": {"L": [43, 43, 53, 59, 59, 78, 82, 82, 95, 102, 102, 128, 128, 130, 141, 167, 167, 205, 205, 205, 208, 209, 209, 213, 220, 220, 224, 224, 236, 236, 256, 256, 265, 267, 284, 284, 286, 286, 311, 320, 331, 348], "X": [53, 53, 56, 56, 82, 82, 85, 85, 94, 94, 124, 124, 130, 130, 142, 142, 176, 176, 204, 204, 210, 210, 220, 220, 224, 224, 227, 227, 233, 233, 265, 265, 271, 271, 281, 281, 286, 286, 321, 321, 327, 327]}, "dispersion_cm-1": {"(ζ, 0, 0)": {"ζ = 0": [0, 0, 0, 58, 58, 58, 82, 82, 84, 94, 94, 94, 115, 115, 187, 187, 189, 203, 203, 203, 207, 207, 208, 208, 217, 217, 217, 226, 244, 244, 247, 247, 247, 253, 288, 288, 293, 293, 293, 330, 341, 345], "ζ = 1/2*": [39, 39, 58, 58, 70, 71, 79, 87, 87, 88, 101, 101, 109, 128, 170, 170, 180, 204, 205, 205, 210, 210, 213, 213, 215, 220, 220, 224, 237, 241, 252, 252, 261, 261, 286, 286, 291, 291, 304, 326, 332, 342], "ζ = 1": [53, 53, 56, 56, 82, 82, 85, 85, 94, 94, 124, 124, 130, 130, 142, 142, 176, 176, 204, 204, 210, 210, 220, 220, 224, 224, 227, 227, 233, 233, 265, 265, 271, 271, 281, 281, 286, 286, 321, 321, 327, 327]}, "(ζ, ζ, 0)": {"ζ = 0": [0, 0, 0, 58, 58, 58, 82, 82, 84, 94, 94, 94, 115, 115, 187, 187, 189, 203, 203, 203, 207, 207, 208, 208, 217, 217, 217, 226, 244, 244, 247, 247, 247, 253, 288, 288, 293, 293, 293, 330, 341, 345], "ζ = 1/2*": [39, 54, 58, 64, 67, 77, 80, 86, 87, 94, 104, 112, 121, 134, 158, 165, 169, 197, 203, 208, 209, 211, 213, 217, 218, 219, 223, 226, 236, 236, 257, 258, 265, 266, 282, 285, 288, 289, 309, 324, 329, 343], "ζ = 1": [53, 53, 56, 56, 82, 82, 85, 85, 94, 94, 124, 124, 130, 130, 142, 142, 176, 176, 204, 204, 210, 210, 220, 220, 224, 224, 227, 227, 233, 233, 265, 265, 271, 271, 281, 281, 286, 286, 321, 321, 327, 327]}, "(ζ, ζ, ζ)": {"ζ = 0": [0, 0, 0, 58, 58, 58, 82, 82, 84, 94, 94, 94, 115, 115, 187, 187, 189, 203, 203, 203, 207, 207, 208, 208, 217, 217, 217, 226, 244, 244, 247, 247, 247, 253, 288, 288, 293, 293, 293, 330, 341, 345], "ζ = 1/4*": [28, 28, 56, 63, 63, 66, 84, 84, 87, 92, 92, 96, 122, 122, 177, 177, 177, 205, 205, 205, 209, 209, 212, 212, 213, 215, 222, 222, 240, 240, 251, 251, 257, 260, 286, 286, 291, 291, 302, 327, 335, 347], "ζ = 1/2": [43, 43, 53, 59, 59, 78, 82, 82, 95, 102, 102, 128, 128, 130, 141, 167, 167, 205, 205, 205, 208, 209, 209, 213, 220, 220, 224, 224, 236, 236, 256, 256, 265, 267, 284, 284, 286, 286, 311, 320, 331, 348]}}, "density_of_states": {"bin_width_cm-1": 20, "percent_of_modes": [0, 1, 6, 7, 10, 4, 5, 3, 4, 2, 18, 10, 4, 6, 10, 2, 6, 1]}, "mean_frequency_cm-1": 190, "mean_frequency_by_element_cm-1": {"Y": 149, "Cd": 98, "S": 233}, "debye_temperature_of_the_mean_frequency_K": 364, "widest_gap_cm-1": 10, "branch_groups": [{"branches": 34, "range_cm-1": [0, 271], "kinetic_energy_percent": {"S": 50, "Y": 33, "Cd": 17}}, {"branches": 8, "range_cm-1": [281, 348], "kinetic_energy_percent": {"S": 89}}], "zero_point_energy_meV_per_atom": 35.3, "vibrational_free_energy_meV_per_atom": {"50 K": 35, "100 K": 31, "200 K": 14, "298 K": -14, "600 K": -142, "1000 K": -371}, "vibrational_entropy_J_per_K_mol_atoms": {"50 K": 3.5, "100 K": 10.4, "200 K": 22.8, "298 K": 31.6, "600 K": 48.3, "1000 K": 60.9}, "isochoric_heat_capacity_J_per_K_mol_atoms": {"50 K": 6.3, "100 K": 14.1, "200 K": 21.0, "298 K": 23.0, "600 K": 24.4, "1000 K": 24.8}, "isochoric_specific_heat_at_298_K_J_per_g_K": 0.385, "mean_on_site_force_constant_N_per_m": {"Y": 146, "Cd": 82, "S": 112}, "rms_displacement_along_one_axis_at_298_K_Å": {"Y": 0.099, "Cd": 0.109, "S": 0.1}, "rms_displacement_along_one_axis_at_0_K_Å": {"Y": 0.042, "Cd": 0.043, "S": 0.052}}, "structure": {"origin_choice": 2, "cell": {"a": 11.206}, "sites": [["Y", "16c", 0, 0, 0], ["Cd", "8b", 0.375, 0.375, 0.375], ["S", "32e", 0.2434, 0.2434, 0.2434]], "relaxed_in": "r²SCAN+rVV10", "starting_structure": "a calculated one from the Materials Project"}, "ground_state": {"method": "r²SCAN+rVV10", "program": "dft", "energy_above_hull_meV_per_atom": 6, "magnetic_order": "none"}, "notes_on_the_results": {"notes": ["The zone's boundary is listed only where a wave doubles the cell. The softest mode there has 49% of its kinetic energy on Y, 29% on S and 22% on Cd, and moves the atoms mostly across the wavevector.", "The remaining notes are on the crystal's structure and ground state.", "Learned potentials relaxed some other structures of this formula and put them higher, and DFT didn't calculate them, so one may still be lower."]}, "run_times": {"this_property": ["r²SCAN+rVV10 single point (14 atoms, 4×4×4 k-mesh): 10 s on 4 vCPUs (AMD EPYC).", "r²SCAN+rVV10 single point, 14 runs: from 10 s (14 atoms, 4×4×4 k-mesh) to 21 s (28 atoms, 32 k-points) on 16 vCPUs (AMD EPYC), summing to 4.1 min.", "r²SCAN DFPT permittivity and Born charges with their ground state (14 atoms, 4×4×4 k-mesh, further k-points of its own for the field's response): 19 s on 16 vCPUs (AMD EPYC).", "phonopy, phonon spectrum and thermal properties from given force constants (14 atoms): 2 s on 4 vCPUs (AMD EPYC).", "phonopy, phonon density of states from given force constants (14 atoms): 2 s on 4 vCPUs (AMD EPYC).", "phonopy, phonon dispersion from given force constants (14 atoms): 2 s on 4 vCPUs (AMD EPYC).", "Together these used 72 vCPU-minutes."]}}